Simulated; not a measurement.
{"formula": "C17H16ClN3O2", "space_group": "P-1", "property": "spin–orbit splittings at the band edges", "method": {"name": "r²SCAN with spin–orbit coupling", "program": "dft", "known_error": "In our tests on 11 semiconductors with no atom heavier than tellurium, r²SCAN's split-off energies were typically 5% under the measured ones (in Carrier and Wei, arXiv:cond-mat/0403409), while its gaps are usually too narrow, and its spin splittings have had only one test against measurement (Sakano et al., arXiv:1205.3005)."}, "notes": ["The bands, and so the gap, were made self-consistent with spin–orbit coupling, with no atom moved.", "The crystal has an inversion, which with time reversal keeps every level twofold, so no band's spins are split.", "Coordinates of k are in the reciprocal axes of the conventional cell.", "The remaining notes are on the crystal's structure and ground state.", "In a crystal of molecules, the gap in r²SCAN+rVV10 was typically 35 to 45% narrower than by G₀W₀ in our tests."], "structure": {"cell": {"a": 6.841, "b": 9.088, "c": 13.292, "alpha": 101.3, "beta": 103.24, "gamma": 106.39}, "sites": [["C", "2i", 0.1425, 0.2421, 0.4791], ["C", "2i", 0.1636, 0.2096, 0.5773], ["C", "2i", 0.1693, 0.7398, 0.8676], ["C", "2i", 0.1888, 0.8807, 0.8393], ["C", "2i", 0.2024, 0.4006, 0.4734], ["C", "2i", 0.2333, 0.0213, 0.9188], ["C", "2i", 0.2446, 0.3345, 0.6733], ["C", "2i", 0.2429, 0.5802, 0.3663], ["C", "2i", 0.2465, 0.8622, 0.0473], ["C", "2i", 0.2602, 0.0129, 0.0276], ["C", "2i", 0.2689, 0.3086, 0.7786], ["C", "2i", 0.2837, 0.5261, 0.5679], ["C", "2i", 0.2834, 0.8502, 0.1536], ["C", "2i", 0.3042, 0.4913, 0.666], ["C", "2i", 0.2974, 0.1438, 0.1151], ["C", "2i", 0.3242, 0.9821, 0.2363], ["C", "2i", 0.3256, 0.129, 0.218], ["H", "2i", 0.0829, 0.1466, 0.4047], ["H", "2i", 0.0884, 0.4061, 0.0334], ["H", "2i", 0.1203, 0.0874, 0.5815], ["H", "2i", 0.1259, 0.6299, 0.8046], ["H", "2i", 0.1452, 0.644, 0.3962], ["H", "2i", 0.1662, 0.8812, 0.7564], ["H", "2i", 0.2191, 0.5705, 0.2811], ["H", "2i", 0.2299, 0.5492, 0.0058], ["H", "2i", 0.2761, 0.2647, 0.9523], ["H", "2i", 0.2814, 0.7366, 0.1678], ["H", "2i", 0.3021, 0.2591, 0.1028], ["H", "2i", 0.3308, 0.4148, 0.8477], ["H", "2i", 0.3309, 0.6493, 0.5657], ["H", "2i", 0.3463, 0.2287, 0.2841], ["H", "2i", 0.3698, 0.5888, 0.7394], ["H", "2i", 0.4116, 0.6437, 0.4106], ["O", "2i", 0.1779, 0.4199, 0.3737], ["O", "2i", 0.2331, 0.454, 0.0308], ["N", "2i", 0.1983, 0.7259, 0.9673], ["N", "2i", 0.2232, 0.1675, 0.7918], ["N", "2i", 0.2511, 0.1619, 0.8952], ["Cl", "2i", 0.378, 0.9686, 0.3677]], "relaxed_in": "r²SCAN+rVV10", "starting_structure": "a measured one from the Crystallography Open Database"}, "values": {"r²SCAN_gap_without_the_coupling_eV": 2.2, "r²SCAN_gap_with_the_coupling_eV": 2.2, "valence_top_at": "near k = (0.33, 0.21, 0)", "conduction_bottom_at": "zone-boundary point k = (−0.5, 0.5, 0.5)", "valence_spin_splitting_meV": 0, "valence_spin_splitting_coefficient_α_eV_Å": 0, "conduction_spin_splitting_meV": 0, "conduction_spin_splitting_coefficient_α_eV_Å": 0}, "ground_state": {"method": "r²SCAN+rVV10", "program": "dft", "energy_above_hull_meV_per_atom": 251, "magnetic_order": "none"}, "notes_on_the_results": {"notes": ["Without the coupling, neither edge is a threefold level that lies clear of the other bands, so no split-off energy is given."]}, "run_times": {"this_property": ["r²SCAN single point, 2 runs (78 atoms): 18 s (18 k-points) and 43 s (64 k-points) on 16 vCPUs (Intel Xeon).", "r²SCAN single point with band energies, 2 runs (78 atoms, 18 k-points): 37 s (bands at 39 k-points) and 67 s (bands at 95 k-points) on 16 vCPUs (Intel Xeon).", "r²SCAN+SOC single point with band energies (78 atoms, 18 k-points, with a search for the band edges over many further k-points): 48 s on 16 vCPUs (Intel Xeon).", "Together these used 57 vCPU-minutes."]}}